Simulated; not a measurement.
{"formula": "Zr2Ru", "space_group": "Cmcm", "property": "Bader charges", "method": {"name": "r²SCAN, with Bader's analysis of the density", "program": "our DFT code", "known_error": "In our tests on over 100 crystals, our DFT code's and VASP's mean charges of an element differed by 0.01 e in the median, and by about 0.3 e at most, in perchlorates, where our DFT code's match a calculation with all the electrons."}, "notes": ["Sites are numbered by element in the order of the structure's list, and are given only where an element's atoms differ by 0.05 e or more.", "A Bader charge is not an oxidation state: in a salt it's usually smaller, and in an alloy it also counts how the atoms share the space.", "Our own script averages the atoms' charges, and gives any maximum of the density on a bond between two like atoms of a non-metal or metalloid to those atoms.", "Electrons between the atoms, as in an electride, count as an atom's unless the density has a maximum there."], "caution": "The crystal's structure or ground state is in some doubt; see the notes after the results.", "values": {"mean_charges_e": {"Zr": 0.93, "Ru": -1.85}, "charges_of_unlike_sites_e": {"Zr1": 1.32, "Zr2": 0.53}, "mean_basin_volumes_Å3": {"Zr": 16.6, "Ru": 24.1}}, "structure": {"cell": {"a": 3.311, "b": 14.355, "c": 4.813}, "sites": [["Zr", "4c", 0, 0.0766, 0.25], ["Zr", "4c", 0, 0.7672, 0.25], ["Ru", "4c", 0, 0.4216, 0.25]], "relaxed_in": "r²SCAN", "starting_structure": "a calculated one from the Open Quantum Materials Database"}, "ground_state": {"method": "r²SCAN", "program": "our DFT code", "energy_above_hull_meV_per_atom": 29, "magnetic_order": "none"}, "notes_on_the_results": {"notes": ["The remaining notes are on the crystal's structure and ground state.", "Another structure of this formula, one from Alexandria in space group P4/mmm, lies 7 meV per atom below the crystal."]}, "run_times": {"this_property": ["Our DFT code, r²SCAN single point with Bader charges (6 atoms, 750 k-points): 30 s on 4 vCPUs (AMD EPYC)."]}}